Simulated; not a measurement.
{"material": "perovskite SrTiO₃ with 1 Hf for Ti in 4 formula units, as a (001) film clamped to the lattice of SrMoO₃", "wanted": "its permittivity, soft modes and gap, as a capacitor's dielectric", "series": ["perovskite SrTiO₃ with 1 M for Ti in 4 formula units, as a (001) film clamped to the lattice of SrMoO₃: M changes", "perovskite SrTiO₃ with 1 Hf for Ti in 4 formula units, as a (001) film clamped to the lattice of an electrode: the electrode changes"], "method": "Plane-wave PAW DFT in VASP 6.6.1 (a patched build, r10), at 0 K and without spin, in a neutral periodic cell, Sr₄Ti₃HfO₁₂. It has a cutoff of 600 eV, mostly the GW potentials, a correction for Pulay stress, and 16 k-points, moved a quarter of a step off Γ. The learned potential PET-MAD searched for distortions from 33 shaken starts, and PBEsol relaxed its lowest 3 minima and went on from the lowest. Each functional relaxed the atoms and the lattice itself, and went on downhill wherever a vibration at Γ was unstable, alone or with a strain, whose stiffness was taken from the learned potential. So only distortions with this cell's period were tried. The film is a bulk cell with no surfaces, which can stretch and shear out of its plane. Its strain is counted from the stress-free cell's lattice in the same functional, made cubic at its own volume, and is positive in tension. The electrode gives only its lattice, which is relaxed in that functional without spin. The misfit is between the two crystals' lattices, each averaged to its ideal phase's symmetry. Force constants are by central differences: along all 57 directions in PBEsol, and along the soft and polar ones (16 in r²SCAN+rVV10 and 14 in the LDA) in the others, with PBEsol's between the rest. Optical permittivities and Born charges are by perturbation theory, which VASP doesn't have for meta-GGAs. So each permittivity that is labelled r²SCAN+rVV10 has that functional's structure and forces, but PBEsol's optical part and Born charges on that structure. For fields of 1 MV/cm, the atoms are relaxed at fixed strain under the field's forces on their zero-field Born charges, with the symmetry that the field leaves. Gaps are on a finer mesh through Γ. A hybrid's is for the r²SCAN+rVV10 structure, as PBEsol's gap there plus the hybrid's change from it on a coarse mesh. The dielectric-dependent hybrid is PBE0 with its share of exact exchange set to 1 over PBEsol's mean optical permittivity there.", "definitions": "Permittivities are relative and at fixed strain, for one domain with classical ions at 0 K, and have no part from moving walls, hopping defects or carriers. a, b and c are the conventional axes of the ideal perovskite structure, as this cell deforms them. Where it shears them, values along a, b and c are along the three perpendicular directions that lie nearest to them. A mean is a third of the trace. A numerical range is for every force constant being 0.1 eV/Å² stiffer or softer, and a permittivity is given as over a value where a direction that carries a dipole is too flat to resolve. The permittivity between two fields is the change in electric displacement over the change in field, each applied to the relaxed cell. An axis's soft mode is the lowest transverse vibration that gives at least a tenth of the ions' permittivity along it, or else the one that gives most. Where several give about a tenth, a slight change in the forces can change which that is. Even with no strain, a film's plane can split equal vibrations, and so their share. A negative frequency is an imaginary one. A polar distortion is one that allows a polarisation which the ions on their ideal sites wouldn't, and may be only a dopant's off-centring. Shifts are from the nearest ideal sites, less the anions' mean shift. Their polarisation has no part from the electrons, and includes that of the atoms that move around a dopant or vacancy, which isn't ferroelectricity. Space groups hold within 0.012 Å, and coordinations are Hoppe's effective ones. A cell's framework is the bonds of the cations on Ti's sites, up to 1.3 times each one's mean length. The cell counts as its phase while it keeps most of the ideal framework's bonds, gains few others, and keeps roughly its shape, so it may be tilted, distorted, or rebuilt around a dopant.", "known_errors": ["Against measurements, where the first method is judged by marks that were set beforehand. In these checks alone, a cell with any polar distortion counts as having a 1/ε of 0, since none of the measured crystals is ferroelectric.", "1/ε of titanates and KTaO₃ at room temperature, in r²SCAN+rVV10, PBEsol and the LDA: 5 values are off by a mean 46%, 61% and 32%, or with signs −43%, −61% and −12% (mark 20%). That misses. Scored again afterwards, with each polar cell's own permittivity: 5 values are off by a mean 36%, 42% and 32%, or with signs −33%, −41% and −12%.", "1/ε of rutile, titanates and BaZrO₃ under 50 K, in r²SCAN+rVV10, PBEsol and the LDA: 6 values are off by a mean 32%, 49% and 31%, or with signs −27%, −49% and −2.7% (mark 20%). That misses.", "1/ε between undoped oxides or their axes, in r²SCAN+rVV10, PBEsol and the LDA: 20 changes are off by 23%, 24% and 26% of their mean size (mark 50%); the sign is right in 20, 20 and 20 of 20 (mark 80%). That passes. Scored again afterwards, with each polar cell's own permittivity: 20 changes are off by 24%, 26% and 26% of their mean size; the sign is right in 20, 19 and 20 of 20.", "1/ε with doping or alloying, in rutile, perovskites and MgO, where Al in rutile has only a sign, in r²SCAN+rVV10, PBEsol and the LDA: 7 changes are off by 132%, 122% and 136% of their mean size (mark 50%); the sign is right in 8, 5 and 7 of 10 (mark 80%). That misses. Scored again afterwards, with each polar cell's own permittivity: 7 changes are off by 62%, 72% and 63% of their mean size; the sign is right in 8, 6 and 7 of 10.", "Whether a crystal, alloy or strained film is ferroelectric when cold, in r²SCAN+rVV10, PBEsol and the LDA: it's right in 17, 15 and 17 of 19 (mark 80%). That passes.", "Anatase's soft mode under strain, with no measurement on strained rutile, in r²SCAN+rVV10, PBEsol and the LDA: 3 changes are off by 113%, 121% and 62% of their mean size (mark 50%); the sign is right in 3, 3 and 3 of 3 (mark 100%). That misses.", "SrTiO₃'s permittivity between ±1 MV/cm at room temperature, from a fit that is probably extrapolated, and which of two directions in rutile a field lowers more, in r²SCAN+rVV10, PBEsol and the LDA: 1 value is off by 39%, 54% and 17%, or with signs 39%, 54% and 17% (mark 30%); the sign is right in 1, 1 and 1 of 1 (mark 100%). That misses.", "Undoped oxides' soft modes at room temperature, in r²SCAN+rVV10, PBEsol and the LDA: 11 values are off by a mean 17%, 27% and 15%, or with signs −14%, −27% and −9% (mark 15%). That misses.", "Lattice constants from rutile to RuO₂, IrO₂ and SnO₂, in r²SCAN+rVV10, PBEsol and the LDA: 6 changes are off by 10%, 17% and 16% of their mean size (mark 20%); the sign is right in 6, 6 and 6 of 6 (mark 100%). That passes.", "Undoped oxides' lattice constants at room temperature, in r²SCAN+rVV10, PBEsol and the LDA: 12 values are off by a mean 0.2%, 0.3% and 1.2%, or with signs −0.2%, −0.3% and −1.2% (mark 0.5%). That passes.", "Undoped oxides' optical permittivity, which for the first method is PBEsol's on its structure, in r²SCAN+rVV10, PBEsol and the LDA: 7 values are off by a mean 15%, 16% and 15%, or with signs 15%, 16% and 15% (mark 10%). That misses.", "Undoped oxides' gaps, mostly optical ones, in HSE06, the dielectric-dependent hybrid, r²SCAN+rVV10, PBEsol and the LDA: 18 values are off by a mean 8%, 6%, 29%, 42% and 40%, or with signs −2.6%, 3.0%, −29%, −42% and −40% (mark 10%); 11 changes are off by 38%, 20%, 38%, 48% and 43% of their mean size (mark 50%); the sign is right in 10, 11, 10, 9 and 10 of 11 (mark 80%). That passes.", "Undoped SrTiO₃ is slightly ferroelectric here in r²SCAN+rVV10 and PBEsol, but not in the LDA, so a change that undoes this can raise its permittivity. The real crystal isn't polar even when cold, because of its ions' quantum motion, which is left out here.", "A ferroelectric cell's permittivity is that of one frozen domain. So a dopant or strain that makes it more polar can lower it here, and yet raise it at room temperature, by bringing the Curie point nearer. No such permittivity has a check against measurements.", "A finer k-mesh moved a soft mode's force constant by up to 0.1 eV/Å² in rutile, anatase and SrTiO₃, which is about 3% of a permittivity of 100, and 30% of one of 1,000. Equivalent axes can differ by as much. Four cases were repeated whole on finer meshes, which moved their gaps by under 1%.", "In the first 63 repeats in Quantum ESPRESSO, with other potentials, PBEsol's 1/ε differed by a median 3%. Soft crystals differed more: KTaO₃'s permittivity was about 330 here and 2,500 there, and BaO's 109 and 75.", "A doped cell is one arrangement, and not an average over them. So the arrangement, and the cell's shape, can decide the sign of a change, and of a trend with the share.", "The learned potential slightly favours polar forms. Of the first 135 cells that were searched again from another seed, two ended lower, by 1 and 4 meV per formula unit. "], "doubts": ["Some of these results are doubtful; see the notes after them."], "static_permittivity_normal_to_the_film": {"r²SCAN+rVV10": 52.8, "PBEsol": 51.1, "LDA": 63.1}, "static_permittivity_along_a_b_c": {"r²SCAN+rVV10": [82.5, 77.8, 52.8], "PBEsol": [81.9, 74.9, 51.1], "LDA": [104, 85.6, 63.1]}, "mean_static_permittivity": {"r²SCAN+rVV10": 71.0, "PBEsol": 69.3, "LDA": 84.1}, "principal_static_permittivities": {"r²SCAN+rVV10": [52.6, 68.6, 91.9], "PBEsol": [51.0, 69.2, 87.7], "LDA": [62.7, 82.0, 108]}, "optical_permittivity_along_a_b_c": {"PBEsol on the r²SCAN+rVV10 structure": [5.5, 5.5, 5.49], "PBEsol": [5.49, 5.48, 5.43], "LDA": [5.58, 5.56, 5.56]}, "normal to the film": {"static_permittivity's_numerical_range": {"r²SCAN+rVV10": [50.4, 57.1], "PBEsol": [48.5, 56.2], "LDA": [59.4, 69.5]}, "permittivity_between_fields_of_±1_MV_per_cm": {"r²SCAN+rVV10": 185, "PBEsol": 53.8, "LDA": 189}, "polarisation_gained_in_each_field_uC_per_cm2": {"r²SCAN+rVV10": [28.47, 4.12], "PBEsol": [5.26, 4.08], "LDA": [28.53, 4.68]}, "energy_stored_in_each_field_J_per_cm3": {"r²SCAN+rVV10": [6.11, 2.03], "PBEsol": [2.8, 1.99], "LDA": [4.72, 2.24]}}, "soft_mode_along_a_b_c_per_cm": {"r²SCAN+rVV10": [157, 157, 168], "PBEsol": [35, 154, 230], "LDA": [29, 89, 207]}, "its_share_of_the_ions'_permittivity": {"r²SCAN+rVV10": [0.19, 0.19, 0.1], "PBEsol": [0.11, 0.15, 0.29], "LDA": [0.17, 0.12, 0.27]}, "the_cell's_lowest_and_highest_optical_vibration_per_cm": {"PBEsol": [34, 824]}, "gap_eV": {"r²SCAN+rVV10": 2.76, "PBEsol": 2.41, "LDA": 2.3, "HSE06": 3.9, "dielectric-dependent hybrid": 4.02}, "dielectric-dependent_hybrid's_share_of_exact_exchange": 0.182, "space_group": {"r²SCAN+rVV10": "P1, with a polar distortion", "PBEsol": "P1, with a polar distortion", "LDA": "P1, with a polar distortion"}, "a_b_c_A": {"r²SCAN+rVV10": [3.961, 3.961, 3.954], "PBEsol": [3.951, 3.951, 3.953], "LDA": [3.919, 3.919, 3.91]}, "angles_deg": {"r²SCAN+rVV10": [89.9, 89.9, 90.0], "PBEsol": [89.9, 89.9, 90.0], "LDA": [89.8, 89.8, 90.0]}, "volume_per_formula_unit_A3": {"r²SCAN+rVV10": 62.03, "PBEsol": 61.7, "LDA": 60.05}, "mean_polar_shift_of_Ti_along_a_b_c_A": {"r²SCAN+rVV10": [0.061, 0.062, -0.072], "PBEsol": [0.066, 0.068, -0.082], "LDA": [0.054, 0.058, -0.064]}, "polarisation_of_the_ions'_shifts_by_formal_charges_uC_per_cm2": {"r²SCAN+rVV10": 13.8, "PBEsol": 16.0, "LDA": 13.5}, "mean_angle_at_the_anions_that_join_octahedra_deg": {"r²SCAN+rVV10": 167.2, "PBEsol": 165.7, "LDA": 165.5}, "as_a_film": {"normal_along_a_b_c": [0.0, 0.0, 1.0], "electrode's_a_A": {"r²SCAN+rVV10": [3.961], "PBEsol": [3.951], "LDA": [3.919]}, "strain_of_a_that_sets_the_plane_percent": {"r²SCAN+rVV10": [0.39], "PBEsol": [0.24], "LDA": [0.41]}, "mean_stress_in_the_plane_GPa": {"r²SCAN+rVV10": 1.9, "PBEsol": 1.4, "LDA": 2.0}, "energy_over_the_stress-free_cell_meV_per_formula_unit": {"r²SCAN+rVV10": 7.0, "PBEsol": 3.7, "LDA": 8.0}}, "what_explains_them_in_r²SCAN+rVV10": {"by_element": {"Sr": {"mean_bond_A": 2.744, "shortest_bond_A": 2.561, "coordination": 10.7, "largest_shift_A": 0.11, "mean_PBEsol_born_charge_along_a_b_c_e": [2.53, 2.53, 2.57]}, "Hf": {"mean_bond_A": 2.058, "shortest_bond_A": 2.042, "coordination": 6.0, "largest_shift_A": 0.04, "mean_PBEsol_born_charge_along_a_b_c_e": [6.39, 6.37, 6.47]}, "Ti": {"mean_bond_A": 1.95, "shortest_bond_A": 1.865, "coordination": 5.7, "largest_shift_A": 0.14, "mean_PBEsol_born_charge_along_a_b_c_e": [6.42, 6.41, 6.37]}, "O": {"largest_shift_A": 0.33, "mean_PBEsol_born_charge_along_a_b_c_e": [-2.98, -2.98, -2.99]}}, "framework's_bonds": {"ideal": 24, "lost": 0, "new": 0}, "valence_edge": {"over_the_mean_potential_at_the_oxygen_cores_eV": 121.98, "elements'_shares": {"O": 0.97}}, "conduction_edge": {"over_the_mean_potential_at_the_oxygen_cores_eV": 124.74, "elements'_shares": {"Ti": 0.9, "O": 0.08}}}, "changes": {"from": "perovskite SrTiO₃ with 1 Hf for Ti in 4 formula units, as a (001) film at 0% biaxial strain", "1000 over the static permittivity normal to the film": {"r²SCAN+rVV10": -0.5, "PBEsol": 0.2, "LDA": 0.1, "methods_agree_on_the_sign": "too close to tell"}, "1000 over the mean static permittivity": {"r²SCAN+rVV10": 2.3, "PBEsol": 1.0, "LDA": 3.2, "methods_agree_on_the_sign": "yes"}, "the permittivity between fields of ±1 MV/cm normal to the film": {"r²SCAN+rVV10": 127.8, "PBEsol": -0.4, "LDA": -2.0, "methods_agree_on_the_sign": "no"}, "the gap, in eV": {"r²SCAN+rVV10": 0.11, "PBEsol": 0.06, "LDA": 0.11, "HSE06": 0.11, "dielectric-dependent hybrid": 0.12, "methods_agree_on_the_sign": "yes"}}, "wholly_in_r²SCAN+rVV10": {"method": "The same structure and force constants, with r²SCAN+rVV10's own optical permittivity and Born charges, from finite fields on a k-mesh of their own. In tests in PBEsol, such meshes made the optical permittivity 2 to 3% too low.", "static_permittivity_along_a_b_c": [80.2, 75.4, 51.0], "optical_permittivity_along_a_b_c": [4.96, 4.96, 4.93]}, "r²SCAN+rVV10_structure": {"cell_A": [[3.961, 3.961, 0.0], [3.961, -3.961, 0.0], [-0.012, -0.014, -7.908]], "fractional_positions": {"Sr": "0.0125 0.0000 0.4956; 0.0013 0.9981 0.0106; 0.5103 0.5002 0.4955; 0.5035 0.5015 0.0105", "Hf": "0.0007 0.4995 0.7499", "Ti": "0.0153 0.4997 0.2499; 0.5014 0.9992 0.7605; 0.5149 0.0009 0.2590", "O": "0.9930 0.4684 0.4904; 0.9912 0.5313 0.0070; 0.2172 0.2049 0.7631; 0.4918 0.0302 0.4934; 0.2498 0.2573 0.2323; 0.4994 0.9705 0.9978; 0.2914 0.7205 0.7328; 0.2389 0.7542 0.2612; 0.7029 0.2802 0.7618; 0.7770 0.7936 0.7313; 0.7493 0.2427 0.2341; 0.7381 0.7468 0.2635"}}, "notes_on_the_results": {"doubts": ["The dopants have one of several orientations to the film, the same at every strain. In the stress-free cell, PBEsol's permittivity is 52.7 normal to this plane, and 52.7 to 120 over the planes that are equivalent without dopants or distortions.", "In r²SCAN+rVV10 and the LDA a field of 1 MV/cm seems to switch the cell to another polarisation or form, which may even lie slightly lower, so the permittivity between the fields includes that jump, and may not be reversible.", "In r²SCAN+rVV10, PBEsol and the LDA the cell is polar, so its permittivity may be a frozen ferroelectric's, and far from that at room temperature."]}, "run_times": ["a search with the learned potential PET-MAD, 3 runs (20 atoms): 65 to 99 s each on 16 vCPUs (AMD EPYC, Intel Xeon).", "PBEsol relaxation in VASP, 8 runs (20 atoms): 189 to 813 s each on 16 vCPUs (AMD EPYC, Intel Xeon).", "PBEsol forces on displaced atoms in VASP, 14 runs (20 atoms): 642 to 1,220 s each on 16 vCPUs (AMD EPYC, Intel Xeon).", "r²SCAN+rVV10 relaxation in VASP, 4 runs (20 atoms): 624 to 2,019 s each on 16 vCPUs (AMD EPYC).", "PBEsol permittivity and Born charges by perturbation theory in VASP, 3 runs (20 atoms): 616 to 836 s each on 16 vCPUs (AMD EPYC).", "r²SCAN+rVV10 forces on displaced atoms in VASP, 17 runs (20 atoms): 470 to 1,258 s each on 16 vCPUs (AMD EPYC, Intel Xeon).", "r²SCAN+rVV10 relaxation under constant forces in VASP, 8 runs (20 atoms): 349 to 1,381 s each on 16 vCPUs (AMD EPYC, Intel Xeon).", "r²SCAN+rVV10 levels on a fine mesh in VASP (20 atoms): 479 s on 16 vCPUs (AMD EPYC).", "PBEsol relaxation under constant forces in VASP, 2 runs (20 atoms): 228 to 256 s each on 16 vCPUs (AMD EPYC).", "PBEsol levels on a fine mesh in VASP, 3 runs (20 atoms): 218 to 279 s each on 16 vCPUs (AMD EPYC).", "LDA relaxation in VASP, 3 runs (20 atoms): 256 to 934 s each on 16 vCPUs (AMD EPYC, Intel Xeon).", "LDA forces on displaced atoms in VASP, 6 runs (20 atoms): 408 to 756 s each on 16 vCPUs (AMD EPYC, Intel Xeon).", "LDA permittivity and Born charges by perturbation theory in VASP (20 atoms): 719 s on 16 vCPUs (AMD EPYC).", "LDA relaxation under constant forces in VASP, 2 runs (20 atoms): 521 to 1,092 s each on 16 vCPUs (AMD EPYC).", "LDA levels on a fine mesh in VASP (20 atoms): 212 s on 16 vCPUs (AMD EPYC).", "HSE06 single point in VASP, 2 runs (20 atoms): 544 to 1,315 s each on 32 vCPUs (AMD EPYC).", "dielectric-dependent hybrid single point in VASP (20 atoms): 607 s on 32 vCPUs (AMD EPYC).", "r²SCAN+rVV10 permittivity and Born charges in finite fields in VASP (20 atoms): 1,455 s on 32 vCPUs (AMD EPYC)."]}